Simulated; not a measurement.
{"formula": "CaPdO(AsO4)", "space_group": "P-1", "property": "a calculation that gave no result", "of": {"calculation": "a fit to the energies of spin orders", "settings": {"transition": "Néel"}}, "method": {"name": "a fit to the energies of spin orders, for the crystal as relaxed in r²SCAN", "program": "The DFT code for the ground state"}, "notes": ["The remaining notes are on the crystal's structure and ground state.", "r²SCAN can choose the wrong magnetic order, or give one to a crystal that really has none."], "caution": "The crystal's structure or ground state is in some doubt; see the notes after the results.", "structure": {"cell": {"a": 5.689, "b": 6.053, "c": 6.91, "alpha": 107.83, "beta": 98.16, "gamma": 111.4}, "sites": [["Ca", "2i", 0.3478, 0.6977, 0.2328], ["Pd", "1a", 0, 0, 0], ["Pd", "1b", 0, 0, 0.5], ["As", "2i", 0.3314, 0.6587, 0.7406], ["O", "2i", 0.0714, 0.9017, 0.2376], ["O", "2i", 0.0823, 0.6474, 0.8536], ["O", "2i", 0.2946, 0.3635, 0.5848], ["O", "2i", 0.3736, 0.8493, 0.6065], ["O", "2i", 0.4023, 0.2488, 0.0488]], "relaxed_in": "r²SCAN", "starting_structure": "a calculated one from the Alexandria database"}, "ground_state": {"method": "r²SCAN", "program": "dft", "energy_above_hull_meV_per_atom": 79, "magnetic_order": "antiferromagnetic"}, "notes_on_the_results": {"notes": ["The calculation in r²SCAN gave no ordering temperature. The couplings were to be fitted to the energies of collinear orders. 12 runs were made, in cells of up to 64 atoms, of which 7 are left out, for moments that changed their sizes or directions. The k-meshes have 36 to 60 points. That leaves too few to fix the couplings, so there are no values. Spins that turn over or change size with their order don't follow a Heisenberg model.", "The remaining notes are on the crystal's structure and ground state.", "The crystal's relaxation began in space group C2/c with 16 atoms in the primitive cell, and didn't keep that symmetry.", "Against the structure on which the magnetic orders were first compared, the lowest one's relaxation strains the crystal by up to 5.8% and shifts atoms by up to 0.29 Å.", "Without a U, the gap in r²SCAN of a compound with moments on an open d shell can be several times too narrow."]}, "run_times": {"this_calculation": ["r²SCAN single point, 12 runs (spin-polarised): from 24 s (32 atoms, 60 k-points) to 71 s (64 atoms, 36 k-points) on 16 vCPUs (AMD EPYC), summing to 8.4 min."]}}